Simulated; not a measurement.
{"material": "amorphous P₀.₈La₀.₂O₂.₃ on monolayer MoS₂", "family": "amorphous insulators on monolayer channels", "design": {"channel": "MoS2", "host": "P", "guest": "La", "share": 0.2, "nitrogen": 0}, "what": "one periodic stack of amorphous P₀.₈La₀.₂O₂.₃ and monolayer MoS₂, with two interfaces", "formula": "La7Mo12H8O87P29S24", "method": "A stack is periodic, with one perfect trigonal prismatic sheet of 12 formula units between the two faces of a film of the insulator. The film was melted and quenched alone by the learned potential PET-MAD, with every mass set to 25 u, and four hydrogens on each face, which extra anions balance (two H₂O in an oxide). Restraints kept it within 21 Å, the anions apart, and each hydrogen on an anion near its face. That potential, with D3's dispersion, laid the sheet on the film and set the stack's height. Then r²SCAN+rVV10 relaxed its atoms for up to about eight steps at Γ, and r²SCAN at one other k-point lined up the sheet and the film's middle by the potentials at their atoms. The insulator's edges are medians over 6 cells of the glass alone, which PET-MAD quenched and r²SCAN relaxed. They are from PBE0 with 1/ε∞ of exact exchange, in one snapshot of PET-MAD's zero-point and 300 K vibrations. The sheet is cut from the 2H crystal, as r²SCAN+rVV10 relaxes that. Its edges are the free sheet's in HSE06, each moved as spin–orbit coupling moves r²SCAN's. The code is our DFT code, but for the crystal, the spin–orbit shifts and the glass's ε∞, which are VASP's.", "check_against_measurements": {"summary": "This method failed its check, against 20 barriers for holes by photoemission on MoS₂ and WS₂ of one or more layers. A change of insulator was 1.31 eV off (root mean square), where 0.5 was allowed and predicting no change gives 1.28. The values were 1.0 eV off, and the worst, one each of TiO₂ and ZnO, 2.5 eV. Three changes of channel on silica were 0.95 eV off, against 0.57. Six conduction edges by internal photoemission were from 0.4 eV too low to 1.4 eV too high. These figures are from before hydrogen was tethered to the anions in the melt. The channel's gap, which the barrier for electrons subtracts, is unchecked, as are the density, the permittivity and the bonds.", "properties": {}}, "caveats": ["The barriers rest on the dipoles of the film's faces, which the potential and the assumed amount of hydrogen set, and the standard errors leave that out. The potential feels no long-range field, and nothing keeps a film unpolarised. So a stack's barriers are for the film's middle, between faces whose own can differ by 2 eV. An insulator that is grown on a sheet may meet it quite differently, and its screening of the sheet's gap isn't included.", "A stack has a gap if r²SCAN gives it over 0.3 eV at its one k-point. The others are averaged in, and the mean is unsound if they are the majority.", "By our own rule, a cell is partly crystallised if its cations' strongest Bragg peak is over half a perfect crystal's. Glassy ones have 0.15 to 0.4 of it, and some lie between.", "The hybrid's gaps of these glasses can miss those of real films by about 2 eV either way. Silica's is 9.9 eV against a measured 8.9 (Afanas'ev and Stesmans, 2000).", "The quick quench leaves defects in some films, such as molecules of water, or silicon with under four anions."], "this_stack": {"electron_barrier_ev": 1.651, "hole_barrier_ev": 5.29, "r2scan_gap_at_one_k_point_ev": 1.699}, "mean_of_all_stacks": {"electron_barrier_ev": 3.267, "hole_barrier_ev": 3.674, "percent_with_a_gap": 68.75}, "partly_crystallised": false, "strongest_bragg_peak_of_the_cations": 0.201, "closest_pair_across_without_hydrogen": {"atoms": "S–O", "angstrom": 3.01}, "hydrogens_on_no_anion": 0, "oxygens_with_two_or_more_hydrogens": 2, "quench_ps": 15.0, "structure_from_learned_potential": {"lattice_angstrom": [[11.0, 0.0, 0.0], [-5.5, 9.526, 0.0], [0.0, 0.0, 28.256]], "sites_fractional": [["Mo", 0.1779, 0.6793, 0.0595], ["S", 0.8423, 0.3442, 0.0043], ["S", 0.844, 0.345, 0.1143], ["Mo", 0.3444, 0.012, 0.0595], ["S", 0.0114, 0.68, 0.0051], ["S", 0.0105, 0.6782, 0.1148], ["Mo", 0.1766, 0.1778, 0.0589], ["S", 0.8439, 0.8448, 0.0048], ["S", 0.8433, 0.8454, 0.1148], ["Mo", 0.344, 0.5118, 0.059], ["S", 0.0094, 0.1777, 0.0039], ["S", 0.0111, 0.1805, 0.1134], ["Mo", 0.5106, 0.8455, 0.0597], ["S", 0.1774, 0.5128, 0.0039], ["S", 0.1776, 0.5121, 0.1138], ["Mo", 0.5104, 0.3442, 0.0592], ["S", 0.1772, 0.0107, 0.0044], ["S", 0.178, 0.0129, 0.1145], ["Mo", 0.6766, 0.6781, 0.0597], ["S", 0.3436, 0.344, 0.0043], ["S", 0.3434, 0.3445, 0.1137], ["Mo", 0.8433, 0.012, 0.0595], ["S", 0.5113, 0.6799, 0.0047], ["S", 0.5097, 0.6782, 0.1145], ["Mo", 0.6763, 0.178, 0.0596], ["S", 0.3447, 0.8458, 0.0046], ["S", 0.3443, 0.8459, 0.1147], ["Mo", 0.8438, 0.5116, 0.0594], ["S", 0.5106, 0.1778, 0.0044], ["S", 0.5103, 0.1786, 0.1146], ["Mo", 0.0109, 0.8452, 0.06], ["S", 0.6773, 0.512, 0.0043], ["S", 0.6765, 0.5111, 0.1145], ["Mo", 0.0102, 0.3454, 0.0587], ["S", 0.6767, 0.0119, 0.0046], ["S", 0.677, 0.0124, 0.1148], ["P", 0.0184, 0.2352, 0.7328], ["O", 0.8601, 0.5815, 0.7591], ["O", 0.3038, 0.716, 0.693], ["O", 0.5431, 0.3583, 0.8827], ["O", 0.1664, 0.3081, 0.9023], ["P", 0.0762, 0.0854, 0.2432], ["O", 0.2037, 0.8428, 0.7639], ["O", 0.9872, 0.9907, 0.4988], ["O", 0.6645, 0.8765, 0.7432], ["O", 0.768, 0.4021, 0.8409], ["O", 0.1345, 0.6766, 0.5035], ["P", 0.2913, 0.2824, 0.496], ["O", 0.3374, 0.101, 0.7598], ["P", 0.3402, 0.8363, 0.6616], ["O", 0.4433, 0.1376, 0.5958], ["P", 0.9146, 0.5372, 0.8628], ["O", 0.3743, 0.6285, 0.5495], ["O", 0.5317, 0.9773, 0.4877], ["P", 0.0218, 0.793, 0.2539], ["P", 0.9475, 0.8632, 0.4625], ["O", 0.544, 0.5306, 0.564], ["O", 0.1272, 0.9717, 0.7061], ["P", 0.7055, 0.7568, 0.7321], ["O", 0.1935, 0.0875, 0.6041], ["O", 0.8525, 0.7031, 0.2612], ["La", 0.7116, 0.4058, 0.3933], ["O", 0.3686, 0.4441, 0.4947], ["O", 0.7138, 0.1236, 0.5743], ["O", 0.6105, 0.1892, 0.2554], ["O", 0.0202, 0.65, 0.68], ["O", 0.132, 0.247, 0.509], ["P", 0.8624, 0.1777, 0.5614], ["O", 0.0297, 0.5367, 0.834], ["O", 0.3274, 0.3952, 0.8311], ["O", 0.6653, 0.2066, 0.442], ["O", 0.5428, 0.1491, 0.3428], ["O", 0.2167, 0.8008, 0.6235], ["O", 0.6945, 0.0601, 0.3041], ["P", 0.6409, 0.6676, 0.4488], ["P", 0.866, 0.7404, 0.3178], ["O", 0.5756, 0.6854, 0.4057], ["O", 0.3507, 0.967, 0.6911], ["P", 0.2392, 0.9606, 0.7308], ["O", 0.6546, 0.537, 0.8152], ["O", 0.5224, 0.4139, 0.3596], ["P", 0.4663, 0.5719, 0.5327], ["La", 0.5904, 0.8316, 0.341], ["P", 0.0482, 0.7013, 0.6307], ["O", 0.2632, 0.9831, 0.5362], ["O", 0.2866, 0.391, 0.3737], ["La", 0.1595, 0.1422, 0.3714], ["P", 0.8962, 0.4546, 0.5741], ["O", 0.3991, 0.8825, 0.3388], ["O", 0.262, 0.5622, 0.872], ["O", 0.2874, 0.2111, 0.4517], ["O", 0.0908, 0.7233, 0.2329], ["O", 0.4632, 0.5866, 0.3179], ["O", 0.9939, 0.1476, 0.4311], ["La", 0.3657, 0.8394, 0.5394], ["O", 0.24, 0.1759, 0.2285], ["P", 0.3654, 0.3278, 0.2432], ["P", 0.8109, 0.643, 0.7954], ["O", 0.802, 0.7741, 0.7817], ["P", 0.4517, 0.2564, 0.7506], ["O", 0.8115, 0.8371, 0.3283], ["P", 0.2769, 0.3875, 0.7798], ["P", 0.9968, 0.1341, 0.4826], ["O", 0.2114, 0.0931, 0.858], ["O", 0.9145, 0.5356, 0.914], ["O", 0.6658, 0.5475, 0.4536], ["O", 0.2802, 0.5139, 0.7613], ["P", 0.4122, 0.4457, 0.3407], ["O", 0.7732, 0.0406, 0.6704], ["O", 0.9513, 0.1362, 0.5881], ["O", 0.9781, 0.7723, 0.6092], ["La", 0.9801, 0.9883, 0.6445], ["O", 0.9871, 0.1176, 0.2131], ["O", 0.5308, 0.281, 0.7064], ["O", 0.4282, 0.0143, 0.4154], ["P", 0.9878, 0.6257, 0.4878], ["O", 0.0331, 0.5737, 0.5976], ["O", 0.7804, 0.3211, 0.3239], ["O", 0.645, 0.0939, 0.7312], ["O", 0.9437, 0.3479, 0.5578], ["O", 0.4677, 0.901, 0.6303], ["La", 0.6168, 0.1659, 0.6478], ["P", 0.6697, 0.182, 0.3044], ["O", 0.9361, 0.5572, 0.4416], ["O", 0.7906, 0.8137, 0.454], ["O", 0.8797, 0.1021, 0.7524], ["O", 0.99, 0.3543, 0.7291], ["O", 0.5819, 0.6177, 0.7335], ["O", 0.054, 0.9328, 0.2283], ["O", 0.0358, 0.9081, 0.42], ["O", 0.8099, 0.8083, 0.693], ["P", 0.4049, 0.0096, 0.3597], ["P", 0.2838, 0.4359, 0.8828], ["P", 0.7351, 0.0305, 0.7221], ["O", 0.564, 0.6864, 0.4934], ["La", 0.1031, 0.5948, 0.75], ["P", 0.5785, 0.0484, 0.4395], ["O", 0.3389, 0.4385, 0.2196], ["O", 0.7749, 0.3928, 0.6063], ["O", 0.6376, 0.9791, 0.4083], ["P", 0.621, 0.3925, 0.8385], ["O", 0.4292, 0.5073, 0.9072], ["O", 0.8977, 0.6701, 0.8427], ["O", 0.9574, 0.755, 0.4952], ["O", 0.8771, 0.5204, 0.5278], ["O", 0.123, 0.2568, 0.7768], ["O", 0.3469, 0.2433, 0.5399], ["O", 0.8729, 0.142, 0.5064], ["O", 0.5024, 0.3428, 0.2319], ["O", 0.2854, 0.0347, 0.3516], ["O", 0.5415, 0.2847, 0.7969], ["O", 0.3742, 0.3438, 0.7516], ["O", 0.0759, 0.202, 0.6904], ["O", 0.3361, 0.3257, 0.2981], ["O", 0.0896, 0.3946, 0.2192], ["O", 0.0367, 0.826, 0.3102], ["P", 0.3065, 0.1017, 0.5713], ["O", 0.8245, 0.6185, 0.3492], ["O", 0.0641, 0.0925, 0.2958], ["H", 0.5751, 0.2561, 0.2492], ["H", 0.027, 0.2922, 0.2191], ["H", 0.2402, 0.4261, 0.2218], ["H", 0.0501, 0.4378, 0.2387], ["H", 0.1843, 0.1469, 0.8781], ["H", 0.165, 0.5401, 0.8648], ["H", 0.2427, 0.0466, 0.8795], ["H", 0.4775, 0.4516, 0.9037]]}, "structure_after_r2scan": {"lattice_angstrom": [[11.0, 0.0, 0.0], [-5.5, 9.526, 0.0], [0.0, 0.0, 28.256]], "sites_fractional": [["Mo", 0.232, 0.697, 0.0599], ["S", 0.8977, 0.3627, 0.0046], ["S", 0.8991, 0.3632, 0.1151], ["Mo", 0.3986, 0.03, 0.06], ["S", 0.0655, 0.6971, 0.0049], ["S", 0.065, 0.6961, 0.1153], ["Mo", 0.2315, 0.196, 0.0594], ["S", 0.8983, 0.863, 0.005], ["S", 0.8985, 0.8632, 0.1157], ["Mo", 0.3987, 0.5297, 0.0595], ["S", 0.0636, 0.195, 0.0045], ["S", 0.0669, 0.1985, 0.1144], ["Mo", 0.5652, 0.8634, 0.0603], ["S", 0.232, 0.5305, 0.0042], ["S", 0.2322, 0.5298, 0.1146], ["Mo", 0.5655, 0.3628, 0.0599], ["S", 0.2313, 0.0287, 0.0045], ["S", 0.2317, 0.0303, 0.1152], ["Mo", 0.7317, 0.6965, 0.0603], ["S", 0.3988, 0.3621, 0.0045], ["S", 0.3983, 0.3625, 0.1144], ["Mo", 0.8984, 0.0298, 0.0603], ["S", 0.5661, 0.6977, 0.0049], ["S", 0.564, 0.6956, 0.1154], ["Mo", 0.7318, 0.1961, 0.0601], ["S", 0.399, 0.8637, 0.0048], ["S", 0.3982, 0.8635, 0.1154], ["Mo", 0.8985, 0.5299, 0.0598], ["S", 0.5655, 0.1963, 0.0047], ["S", 0.565, 0.1965, 0.1154], ["Mo", 0.0649, 0.8629, 0.0602], ["S", 0.7314, 0.5303, 0.0049], ["S", 0.7319, 0.5295, 0.1154], ["Mo", 0.0652, 0.3633, 0.0593], ["S", 0.7318, 0.0296, 0.005], ["S", 0.732, 0.0299, 0.1157], ["P", 0.9973, 0.2255, 0.733], ["O", 0.8366, 0.5709, 0.7594], ["O", 0.2822, 0.7043, 0.6942], ["O", 0.5099, 0.3405, 0.88], ["O", 0.141, 0.3066, 0.8985], ["P", 0.0538, 0.0881, 0.2423], ["O", 0.1802, 0.8336, 0.764], ["O", 0.956, 0.9793, 0.4976], ["O", 0.6434, 0.8646, 0.7397], ["O", 0.7477, 0.3997, 0.8437], ["O", 0.1157, 0.6753, 0.5089], ["P", 0.2841, 0.2827, 0.4956], ["O", 0.323, 0.0912, 0.7607], ["P", 0.3224, 0.8256, 0.663], ["O", 0.4175, 0.1003, 0.5885], ["P", 0.8961, 0.5378, 0.8637], ["O", 0.3701, 0.6458, 0.5435], ["O", 0.5207, 0.9773, 0.489], ["P", 0.0083, 0.7994, 0.257], ["P", 0.9318, 0.8561, 0.4609], ["O", 0.5033, 0.5226, 0.5743], ["O", 0.1143, 0.9707, 0.7055], ["P", 0.6885, 0.7472, 0.7293], ["O", 0.1851, 0.089, 0.6041], ["O", 0.8401, 0.7136, 0.2677], ["La", 0.7095, 0.4001, 0.3911], ["O", 0.357, 0.4444, 0.4972], ["O", 0.6996, 0.1175, 0.5734], ["O", 0.6002, 0.1766, 0.2561], ["O", 0.0037, 0.6495, 0.6821], ["O", 0.1219, 0.2357, 0.5092], ["P", 0.8487, 0.1742, 0.5604], ["O", 0.0077, 0.5339, 0.8336], ["O", 0.3099, 0.391, 0.8293], ["O", 0.6597, 0.205, 0.4432], ["O", 0.5388, 0.1453, 0.3438], ["O", 0.2003, 0.7921, 0.6244], ["O", 0.6845, 0.0488, 0.3058], ["P", 0.6253, 0.6527, 0.4495], ["P", 0.8632, 0.7486, 0.3243], ["O", 0.5397, 0.6684, 0.4124], ["O", 0.3327, 0.9569, 0.6919], ["P", 0.2211, 0.953, 0.7312], ["O", 0.6328, 0.531, 0.8158], ["O", 0.5207, 0.4071, 0.3569], ["P", 0.4539, 0.5733, 0.5355], ["La", 0.5759, 0.8219, 0.3435], ["P", 0.0317, 0.6958, 0.6322], ["O", 0.2243, 0.9753, 0.5313], ["O", 0.2856, 0.3863, 0.3736], ["La", 0.1482, 0.139, 0.369], ["P", 0.8763, 0.4479, 0.5758], ["O", 0.3901, 0.8792, 0.3408], ["O", 0.2467, 0.5615, 0.8675], ["O", 0.2852, 0.2176, 0.4505], ["O", 0.0702, 0.7233, 0.2359], ["O", 0.463, 0.582, 0.3183], ["O", 0.9877, 0.1491, 0.4304], ["La", 0.3502, 0.8492, 0.54], ["O", 0.2139, 0.1855, 0.2254], ["P", 0.3536, 0.3232, 0.2418], ["P", 0.7882, 0.6348, 0.7951], ["O", 0.7787, 0.7649, 0.78], ["P", 0.4342, 0.2467, 0.7495], ["O", 0.8056, 0.8403, 0.3389], ["P", 0.2569, 0.3767, 0.7785], ["P", 0.9847, 0.1302, 0.4817], ["O", 0.1827, 0.0858, 0.8511], ["O", 0.9033, 0.545, 0.9147], ["O", 0.6496, 0.5317, 0.4509], ["O", 0.2576, 0.4999, 0.7581], ["P", 0.409, 0.4388, 0.3397], ["O", 0.7575, 0.0337, 0.6684], ["O", 0.9378, 0.1328, 0.587], ["O", 0.9645, 0.7682, 0.6096], ["La", 0.9669, 0.9856, 0.6435], ["O", 0.9552, 0.1076, 0.213], ["O", 0.5066, 0.2653, 0.7042], ["O", 0.4211, 0.0152, 0.4165], ["P", 0.9711, 0.6212, 0.4905], ["O", 0.0117, 0.5631, 0.6012], ["O", 0.7763, 0.3113, 0.3233], ["O", 0.6254, 0.0825, 0.7288], ["O", 0.927, 0.3445, 0.5588], ["O", 0.452, 0.8894, 0.6329], ["La", 0.5937, 0.1533, 0.6462], ["P", 0.6626, 0.1725, 0.3045], ["O", 0.9248, 0.548, 0.4449], ["O", 0.7774, 0.7983, 0.4459], ["O", 0.8585, 0.0891, 0.7512], ["O", 0.9663, 0.3431, 0.7311], ["O", 0.5667, 0.6067, 0.7286], ["O", 0.0426, 0.9375, 0.2303], ["O", 0.0333, 0.9095, 0.422], ["O", 0.7984, 0.8044, 0.6918], ["P", 0.3984, 0.0088, 0.3606], ["P", 0.2632, 0.4331, 0.8807], ["P", 0.7161, 0.0196, 0.7198], ["O", 0.5784, 0.6767, 0.5004], ["La", 0.0826, 0.5855, 0.7515], ["P", 0.5702, 0.0472, 0.4403], ["O", 0.3478, 0.4491, 0.2209], ["O", 0.7529, 0.3814, 0.6073], ["O", 0.6282, 0.9747, 0.4104], ["P", 0.5994, 0.3853, 0.8385], ["O", 0.4066, 0.5024, 0.9059], ["O", 0.8769, 0.668, 0.8419], ["O", 0.9346, 0.7469, 0.4952], ["O", 0.8577, 0.5182, 0.531], ["O", 0.1024, 0.2454, 0.7767], ["O", 0.3409, 0.2402, 0.539], ["O", 0.8645, 0.1464, 0.5053], ["O", 0.4812, 0.3187, 0.2302], ["O", 0.2812, 0.037, 0.352], ["O", 0.5322, 0.283, 0.7938], ["O", 0.3536, 0.3306, 0.751], ["O", 0.056, 0.1963, 0.6901], ["O", 0.3276, 0.3199, 0.2973], ["O", 0.0923, 0.3949, 0.2248], ["O", 0.0315, 0.8377, 0.3134], ["P", 0.2846, 0.0918, 0.5675], ["O", 0.8289, 0.6255, 0.3545], ["O", 0.0484, 0.0998, 0.2952], ["H", 0.5611, 0.2402, 0.249], ["H", 0.0267, 0.2999, 0.2138], ["H", 0.2501, 0.4384, 0.2211], ["H", 0.0496, 0.4522, 0.2207], ["H", 0.1447, 0.1296, 0.8715], ["H", 0.1494, 0.5417, 0.8651], ["H", 0.2154, 0.0406, 0.8728], ["H", 0.4478, 0.4409, 0.9069]]}, "definitions": "The barrier for holes is the channel's valence edge less the insulator's, and that for electrons is the insulator's conduction edge less the channel's. By our own rule, the glass's valence edge passes over one filled level for every 20 anions, which in oxides usually puts it 0.2 to 0.7 eV under the highest, and with nitrogen can put it further. Its conduction edge passes over up to as many empty levels that are spread over fewer than ten atoms.", "run_times": ["r²SCAN and HSE06 on the channel in our DFT code, 2 runs (3 to 12 atoms): 8 to 30 s each on 16 vCPUs (AMD EPYC, Intel Xeon).", "melt, quench and vibrations of the glass with PET-MAD, 6 runs (99 atoms): 812 to 2,364 s each on 4 vCPUs (AMD EPYC, Intel Xeon).", "r²SCAN relaxation of the glass in our DFT code, 6 runs (99 atoms): 220 to 445 s each on 16 vCPUs (AMD EPYC).", "levels of the glass in our DFT code, once with HSE06 and twice with dielectric-dependent PBE0, 6 runs (99 atoms): 234 to 857 s each on 16 vCPUs (AMD EPYC, Intel Xeon).", "melt and quench of the film with PET-MAD, 16 runs (131 atoms): 2,027 to 2,880 s each on 4 vCPUs (AMD EPYC).", "relaxation of the sheet on the film with PET-MAD and D3, 16 runs (167 atoms): 329 to 934 s each on 4 vCPUs (AMD EPYC).", "r²SCAN+rVV10 relaxation of the stack in our DFT code, 16 runs (167 atoms): 73 to 300 s each on 16 vCPUs (AMD EPYC, Intel Xeon)."]}